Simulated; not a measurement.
{"reaction": "TeHMe → TeH + Me", "what": "Loss of Me from hydrido(methyl)tellurium as a radical, in the gas", "ligands": {"Me": "methyl"}, "about": "Each species is calculated as one uncharged molecule in vacuum, in its lowest form found, whatever its form in a real solid, liquid or vapour. Molecules are chosen to fill series, and some have never been made.", "series": ["Loss of Me from MHMe as a radical, in the gas", "Loss of X from TeHX as a radical, in the gas", "Loss of Me from TeMeZ as a radical, in the gas"], "method": {"program": "The DFT code, in Gaussian basis sets, with all electrons and scalar relativity (X2C).", "structures": "Shapes, conformers and spins were searched with the learned potential OrbMol-v2. The lowest few of each spin were then relaxed in PBE0-D3(BJ), which also gave the harmonic vibrations. That used x2c-TZVPPall on C and H, and the energies' basis on other atoms.", "energies": "Single points on those structures, each with a search for lower electronic states, in x2c-TZVPPall (quadruple zeta from K on) with added diffuse functions, and with no counterpoise correction. Open shells are unrestricted, and so is a singlet where that lowers it. Each species has the spin that is lowest in ωB97M-V, which is the main method. ωB97M(2) is a double hybrid.", "CCSD(T)": "On restricted Hartree–Fock orbitals, in x2c-TZVPPall, plus MP2's change on going to x2c-QZVPPall with added diffuse functions. Hf to Hg instead have cc-pwCVTZ-PP and cc-pwCVQZ-PP, with core potentials. The valence is correlated, with any shells just under it, and the rest is frozen. It isn't extrapolated to a complete basis.", "thermal_terms": "An ideal gas at 1 bar, of rigid rotors with PBE0-D3(BJ)'s unscaled harmonic vibrations. The entropy of modes under about 100 cm⁻¹ is damped by Grimme's formula. Only one conformer counts, so entropies and free energies of floppy molecules are rough. All the methods share these terms, and the spin–orbit shift.", "charges_and_bond_orders": "Intrinsic charges and spin populations come from the DFT code's own form of intrinsic atomic orbitals, and bond orders are Wiberg–Mayer indices in similar orbitals.", "spin_orbit_coupling": "Its shift is that of self-consistent two-component PBE0, in a triple-zeta basis with spin–orbit core potentials on heavy atoms. A light degenerate radical has its first-order lowering instead, and a free F, Cl or Br atom has its hydride's shift plus that lowering (an atom's from the DFT code's built-in PBE atom)."}, "check_against_measurements": "On 36 measured main-group bond enthalpies (nearly all to H, halogens or alkyls, and none of them to Ga or In), ωB97M-V is off by a mean of 10 kJ/mol (3.1%), and passes the marks that were set beforehand. Its changes between like molecules are 18% off, and 40 of the 40 clear ones have the right sign. The other methods' mean errors are PBE0-D3(BJ) 4.7% on 39, r²SCAN-D4 5.4% on 39, ωB97M(2) 3.3%, CCSD(T) 3.3% on 38. Cases that the two ωB97M functionals were probably fitted to don't count for those.", "check_of_the_search": "Of 139 random reactions that were searched again, with 2.5 times the effort and other random starts, 0 of 263 species and 2 of 32 saddles came out over 4 kJ/mol lower. The largest fall in a barrier was 41 kJ/mol (13%). The reaction enthalpies moved by a mean of 0.1 kJ/mol (0.04%). That leaves out 1 whose repeat hadn't ended.", "doubts": ["TeH has a degenerate ground state, whose spin–orbit lowering (about 22 kJ/mol to first order) is treated only roughly, and may be missed in part or wholly. Every method shares that error."], "products_less_reactants": {"enthalpy_at_298_K_kJ_per_mol": {"ωB97M-V": 216.7, "PBE0-D3(BJ)": 219.0, "r²SCAN-D4": 201.9, "ωB97M(2)": 225.2, "CCSD(T)": 219.4}, "agreement": "The 5 values agree on its sign. They span 23 kJ/mol, or 11% of ωB97M-V's.", "its_parts_kJ_per_mol": {"ωB97M-V electronic energy": 256.7, "spin–orbit shift": -24.6, "PBE0-D3(BJ) zero-point energy": -21.7, "heating to 298 K": 6.3}, "PBE0-D3(BJ)_entropy_at_298_K_J_per_mol_K": 129, "ωB97M-V_Gibbs_energy_at_1_bar_kJ_per_mol": {"298 K": 178, "500 K": 152, "700 K": 125}, "D3(BJ)_dispersion's_part_of_PBE0's_value_kJ_per_mol": 5.3}, "the_broken_bond_in_PBE0-D3(BJ)": {"ligand": "Me", "distances_Å": {"Te–C": 2.141}, "bond_order": 1.01, "relaxed_force_constant_N_per_m": 218, "ligand's_intrinsic_charge_e": -0.12, "ligand's_Bader_charge_e": -0.18, "electronic_energy_to_part_the_unrelaxed_fragments_kJ_per_mol": 285, "their_relaxation_afterwards_kJ_per_mol": {"the rest": 0, "the ligand": -26}}, "ceilings_on_the_rate": {"method": "A rough ceiling, as no path was searched: the equilibrium constant, times the rate at which the two products would rejoin if every collision of hard spheres 5 Å across did so, and at most kT/h. A barrier to rejoining, a change of spin or the need to line up makes the real rate lower, perhaps by powers of ten. It's the forward rate alone, in the high-pressure limit, so a small molecule at a reactor's pressure can be far slower, and a surface far faster. The rates aren't checked against measurements, and an error of 10 kJ/mol changes one 8-fold at 300 °C. The methods share their entropies, whose error can be tenfold too, and isn't in the spread.", "200 °C": {"log10_of_the_rate_per_s": {"ωB97M-V": -7.1, "PBE0-D3(BJ)": -7.4, "r²SCAN-D4": -5.5, "ωB97M(2)": -8.1, "CCSD(T)": -7.4}, "spread_across_methods_in_powers_of_ten": 2.6, "in_ωB97M-V": {"set_by": "the products' parting", "ΔH_kJ_per_mol": 218, "log10_of_the_prefactor_of_exp(−ΔH/RT)_per_s": 16.9}}, "300 °C": {"log10_of_the_rate_per_s": {"ωB97M-V": -3.0, "PBE0-D3(BJ)": -3.2, "r²SCAN-D4": -1.6, "ωB97M(2)": -3.7, "CCSD(T)": -3.2}, "spread_across_methods_in_powers_of_ten": 2.1, "in_ωB97M-V": {"set_by": "the products' parting", "ΔH_kJ_per_mol": 218, "log10_of_the_prefactor_of_exp(−ΔH/RT)_per_s": 16.9}}, "400 °C": {"log10_of_the_rate_per_s": {"ωB97M-V": 0.0, "PBE0-D3(BJ)": -0.2, "r²SCAN-D4": 1.1, "ωB97M(2)": -0.7, "CCSD(T)": -0.3}, "spread_across_methods_in_powers_of_ten": 1.8, "in_ωB97M-V": {"set_by": "the products' parting", "ΔH_kJ_per_mol": 218, "log10_of_the_prefactor_of_exp(−ΔH/RT)_per_s": 16.9}}}, "species": [{"species": "TeHMe", "name": "hydrido(methyl)tellurium", "formula": "CH4Te", "spin": "singlet", "starts_relaxed": {"by the learned potential": 24, "by DFT, until clearly higher": 3}, "in_PBE0-D3(BJ)": {"bonds_to_the_centre": [{"ligand": "H", "count": 1, "distances_Å": {"Te–H": 1.658}, "bond_order": 0.99, "relaxed_force_constant_N_per_m": 273, "ligand's_intrinsic_charge_e": -0.02}, {"ligand": "Me", "count": 1, "distances_Å": {"Te–C": 2.141}, "bond_order": 1.01, "relaxed_force_constant_N_per_m": 218, "ligand's_intrinsic_charge_e": -0.12}], "angles_degrees": {"C–Te–H": [94]}, "centre's_charge_e": {"intrinsic": 0.14, "Bader": 0.42}, "dipole_moment_D": 1.2, "highest_filled_level_eV": -6.1, "orbital_gap_eV": 5.28, "zero_point_energy_kJ_per_mol": 112.7, "entropy_at_298_K_J_per_mol_K": 279, "strongest_harmonic_infrared_bands_[cm⁻¹,km/mol]": [[848, 8], [907, 19], [1260, 8], [2151, 49], [3084, 10]], "atoms_Å": "Te 0.000 0.000 0.000; H -1.505 0.488 0.497; C -0.182 0.919 -1.926; H -1.012 0.479 -2.469; H 0.749 0.714 -2.450; H -0.310 1.992 -1.813"}}, {"species": "TeH", "name": "tellurium monohydride", "formula": "HTe", "spin": "doublet", "⟨S²⟩_in_ωB97M-V": 0.753, "starts_relaxed": {"by the learned potential": 8, "by DFT, until clearly higher": 1}, "in_PBE0-D3(BJ)": {"bonds_to_the_centre": [{"ligand": "H", "count": 1, "distances_Å": {"Te–H": 1.659}, "bond_order": 1.0, "relaxed_force_constant_N_per_m": 273, "ligand's_intrinsic_charge_e": 0.0}], "centre's_charge_e": {"intrinsic": 0.0, "Bader": 0.21}, "centre's_intrinsic_spin_population": 1.03, "dipole_moment_D": 0.15, "highest_filled_level_eV": -6.45, "orbital_gap_eV": 2.22, "zero_point_energy_kJ_per_mol": 12.9, "entropy_at_298_K_J_per_mol_K": 213, "strongest_harmonic_infrared_bands_[cm⁻¹,km/mol]": [[2153, 36]], "atoms_Å": "Te 0.000 0.000 0.000; H -0.089 0.366 1.616"}}, {"species": "Me", "name": "methyl radical", "formula": "CH3", "smiles": "[CH3]", "spin": "doublet", "⟨S²⟩_in_ωB97M-V": 0.753}], "run_times": ["search over shapes, conformers and spins, with the learned potential OrbMol-v2, 3 runs (2 to 6 atoms): 10 to 21 s each on 4 vCPUs (AMD EPYC).", "PBE0-D3(BJ) relaxations and vibrations, in the DFT code, 3 runs (2 to 6 atoms): 12 to 102 s each on 4 vCPUs (AMD EPYC, Intel Xeon).", "single points in four functionals, with PBE0's charges and bond orders, in the DFT code, 3 runs (2 to 6 atoms): 10 to 47 s each on 4 vCPUs (AMD EPYC).", "PBE0 single points without and with spin–orbit coupling, in the DFT code, 3 runs (2 to 6 atoms): 3 to 4 s each on 4 vCPUs (AMD EPYC).", "CCSD(T) in a triple-zeta basis, and MP2 in a quadruple-zeta one, in the DFT code (6 atoms): 14 s on 8 vCPUs (AMD EPYC).", "CCSD(T) in a triple-zeta basis, and MP2 in a quadruple-zeta one, in the DFT code, 2 runs (2 to 4 atoms): 4 to 5 s each on 4 vCPUs (AMD EPYC).", "PBE0-D3(BJ) single points of the two unrelaxed fragments, in the DFT code (2 atoms): 4 s on 4 vCPUs (AMD EPYC)."]}